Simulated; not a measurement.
{"material": "amorphous SiO₂/largely crystalline HfO₂ with an oxide layer of 50% Be and 50% In", "family": "dipole layers between amorphous silica and largely crystalline hafnia", "design": {"dopant": "Be", "codopant": "In", "share": 50}, "added_cations_1e14_per_cm2": {"Be": 3.63, "In": 3.63}, "method": "Learned potentials made this structure. NEP89 quenched the two films, and PET-MAD relaxed them, and then, with every mass set to 25 u, melted the middle of the stack at 5000 K, held it at 3200 K for 4.5 ps, cooled it to 1400 K in 9 ps and then to 100 K, and relaxed it. r²SCAN at 500 eV (PAW, Γ point, dipole correction) then relaxed it for up to 12 steps, towards 0.12 eV/Å. Atoms tagged 0 stayed where the potentials put them, and those tagged 2 moved as one body. The undoped stacks' and crystalline oxides' values were calculated beforehand in the DFT code, with the same PAW files. A threshold shift is the vacuum step of a blank, which is the same stack with a layer of HfO₂, less this stack's.", "check_against_measurements": "This method missed its check: for six elements, differences between mean shifts were 0.32 V off, where 0.25 was allowed and predicting no change gives 0.44. That supports a large change's direction, and not its size. The other quantities are unchecked. No measured shift was compared for Be. No measured shift was compared for In.", "limits": "There is no silicon channel, gate metal or fixed charge, and the layer was put at the interface by hand. The potentials have no explicit long-range electrostatics. PET-MAD's energies favour large dipoles more than r²SCAN's do, so it probably exaggerates differences between layers. The slab's free faces can set its gap. The melt's height is fixed by an assumed volume for each oxide, which the added thickness mostly repeats.", "note": "This is one small glass. Its step scatters from glass to glass by 0.6 to 1.2 V, depending on the layer, so only the mean of many is a prediction. A state's shares are as the DFT code divides it among the atoms, and another division would give other shares.", "zero_of_the_shifts": "The blank only adds HfO₂ to HfO₂, which should shift nothing, yet its vacuum step lies 0.26 ± 0.05 V from that of the stack with no layer, for an unknown cause. So the zero of these shifts is unsure by about that much, and those from the blank were mostly more negative than the measured ones. This layer's mean shift is negative from the blank and positive from the stack with no layer, so the calculation doesn't show which way it moves a threshold.", "threshold_shift_of_all_cells_V": {"mean": -0.078, "standard_error": 0.077, "cells": 125, "mean_from_the_stack_with_no_layer": 0.182}, "r2SCAN": {"vacuum_step_hafnia_less_silica_eV": -3.399, "slab_gap_eV": 2.153, "highest_filled_state_shares": {"Si": 0.05, "O": 0.94, "Hf": 0.0, "In": 0.0, "Be": 0.01}, "lowest_empty_state_shares": {"Si": 0.0, "O": 0.4, "Hf": 0.58, "In": 0.01, "Be": 0.0}, "threshold_shift_V": 1.873, "largest_force_left_eV_per_angstrom": 0.111, "dopants": {"Be": {"effective_coordination_number": 3.64, "oxygen_bond_angstrom": 1.614, "share_of_its_oxygens_on_Si": 0.43, "share_of_its_oxygens_on_Hf": 0.71}, "In": {"effective_coordination_number": 4.89, "oxygen_bond_angstrom": 2.128, "share_of_its_oxygens_on_Si": 0.43, "share_of_its_oxygens_on_Hf": 0.67}}, "Si_O_Si_bridges": 42, "oxygens_on_one_Si": 13, "O_O_bonds": 0}, "structure_from_the_learned_potentials": {"cell_angstrom": [10.5, 10.5, 28.0], "elements": "Si Si O O Si O Si O Si Si O O O O O O Si O O Si O O Si O O O O O Si O O O O Si O O Si Si O O Si O Si Si O O Si Si O O O O O O Si O O O O O O O Si O O Si O Si Si O O Si O O O Hf Hf O Hf Hf O Hf Hf O O O O O O Hf O O O O O O O O O Hf Hf O O O Hf Hf O O O Hf O O O O Hf O Hf O O Hf Hf O Hf Hf Hf Hf O O O O O Hf O Hf O O O O O Hf O O O Hf O O O In Be O In O O O O O In In O Be Be Be", "tags": "101011110001111000100001101100000001100111100011101010011100011000010001112212221112122122111221222121121112122221211122121121211122221121211122111111111111111111", "positions_angstrom": [[1.988, 2.796, 13.97], [3.743, 7.962, 6.179], [7.928, 8.805, 15.376], [6.683, 7.696, 8.074], [1.11, 5.801, 13.766], [1.313, 7.953, 9.426], [5.767, 9.876, 12.279], [2.714, 5.616, 9.222], [7.82, 4.75, 7.232], [2.595, 2.684, 7.509], [5.491, 1.182, 6.346], [1.239, 9.505, 12.282], [4.234, 6.542, 12.158], [4.425, 10.245, 13.086], [5.631, 9.902, 10.638], [7.615, 5.301, 8.751], [2.109, 6.927, 8.489], [10.08, 1.79, 8.345], [6.323, 6.848, 10.476], [6.416, 6.373, 8.959], [4.412, 10.348, 8.308], [3.906, 3.559, 7.828], [4.159, 0.345, 6.771], [6.992, 0.309, 12.757], [6.207, 8.308, 12.696], [9.396, 4.462, 7.069], [8.755, 4.857, 11.58], [4.548, 1.643, 10.685], [6.806, 7.455, 6.462], [1.114, 6.364, 7.357], [6.284, 1.548, 8.842], [2.072, 2.208, 8.945], [2.573, 7.153, 5.327], [4.028, 4.717, 8.949], [5.128, 5.672, 8.296], [0.128, 3.583, 10.219], [10.194, 7.626, 9.475], [6.64, 1.864, 7.277], [7.368, 5.939, 6.207], [10.01, 6.082, 9.624], [0.822, 0.58, 12.312], [10.068, 5.537, 14.262], [0.226, 8.225, 12.269], [9.496, 8.738, 6.534], [3.752, 9.564, 5.879], [1.523, 3.654, 6.835], [4.969, 3.047, 11.404], [0.54, 2.201, 9.609], [4.55, 4.198, 10.355], [0.493, 5.216, 5.139], [1.069, 6.828, 12.524], [6.892, 3.44, 6.999], [1.961, 4.402, 13.545], [9.544, 8.254, 8.096], [1.056, 6.641, 5.765], [9.808, 8.326, 10.938], [10.306, 0.569, 13.645], [0.396, 1.054, 10.831], [3.296, 7.754, 7.744], [2.926, 1.389, 6.618], [8.011, 1.134, 6.879], [1.921, 1.67, 12.829], [7.526, 4.364, 12.404], [10.473, 7.84, 5.582], [5.292, 7.533, 5.847], [9.605, 1.288, 6.851], [10.063, 10.273, 6.469], [5.189, 0.588, 9.594], [0.107, 3.94, 6.131], [7.954, 8.522, 5.992], [10.096, 2.412, 5.743], [5.778, 6.893, 11.97], [8.172, 3.466, 16.973], [3.89, 0.962, 17.129], [1.692, 4.044, 21.044], [8.412, 0.543, 22.426], [4.446, 3.017, 16.419], [4.41, 7.549, 20.85], [3.165, 0.545, 22.435], [5.826, 2.294, 21.325], [5.46, 9.384, 19.111], [1.328, 9.18, 17.189], [1.463, 5.866, 17.276], [9.663, 4.047, 20.839], [5.361, 1.711, 19.094], [9.662, 0.546, 20.843], [4.461, 2.298, 22.802], [3.077, 6.087, 19.112], [4.411, 0.549, 20.847], [0.579, 5.795, 21.325], [0.542, 5.538, 19.098], [3.165, 2.27, 14.986], [7.943, 0.746, 17.768], [9.66, 7.546, 20.84], [1.691, 7.547, 21.045], [0.259, 0.374, 16.679], [9.709, 2.298, 22.8], [7.269, 9.296, 22.849], [7.269, 5.791, 22.854], [6.048, 7.803, 15.637], [5.826, 9.295, 21.327], [10.243, 2.454, 19.022], [5.229, 4.543, 15.497], [2.019, 2.295, 22.861], [5.991, 0.357, 17.714], [9.767, 0.648, 18.536], [2.596, 4.213, 17.124], [2.02, 9.296, 22.86], [2.373, 9.242, 15.415], [3.164, 7.545, 22.437], [6.941, 0.545, 21.034], [4.411, 4.052, 20.85], [1.691, 0.545, 21.047], [1.835, 6.444, 15.076], [0.578, 2.295, 21.329], [10.21, 4.923, 16.761], [9.303, 3.736, 15.237], [5.56, 7.078, 17.467], [9.71, 9.291, 22.8], [8.415, 7.542, 22.426], [9.432, 4.354, 18.652], [7.268, 2.293, 22.848], [3.448, 0.78, 19.098], [4.09, 7.791, 18.663], [0.578, 9.294, 21.328], [9.276, 7.259, 15.284], [6.941, 4.045, 21.035], [2.81, 9.412, 18.653], [7.958, 3.793, 13.869], [4.358, 7.237, 14.849], [6.938, 7.543, 21.042], [3.164, 4.045, 22.436], [9.71, 5.792, 22.797], [8.414, 4.042, 22.424], [4.994, 4.059, 18.131], [5.427, 9.629, 16.14], [4.461, 5.796, 22.811], [7.819, 5.393, 18.883], [2.018, 5.796, 22.856], [3.266, 4.144, 19.089], [0.586, 2.688, 14.892], [0.061, 7.67, 16.765], [4.463, 9.298, 22.806], [5.824, 5.793, 21.333], [6.569, 3.276, 11.659], [7.59, 6.304, 15.756], [0.312, 9.545, 19.034], [6.607, 5.124, 17.256], [10.373, 1.216, 15.197], [8.806, 1.61, 15.38], [4.419, 5.202, 13.687], [2.387, 2.355, 19.279], [9.719, 8.32, 13.587], [6.544, 5.689, 12.849], [6.151, 1.899, 16.29], [2.734, 7.489, 17.088], [3.84, 0.106, 14.958], [8.419, 10.288, 13.996], [4.232, 3.32, 12.815], [9.76, 4.818, 10.414], [7.734, 1.978, 16.515], [2.923, 7.646, 15.39]]}, "structure_after_r2SCAN": {"cell_angstrom": [10.5, 10.5, 28.0], "elements": "Si Si O O Si O Si O Si Si O O O O O O Si O O Si O O Si O O O O O Si O O O O Si O O Si Si O O Si O Si Si O O Si Si O O O O O O Si O O O O O O O Si O O Si O Si Si O O Si O O O Hf Hf O Hf Hf O Hf Hf O O O O O O Hf O O O O O O O O O Hf Hf O O O Hf Hf O O O Hf O O O O Hf O Hf O O Hf Hf O Hf Hf Hf Hf O O O O O Hf O Hf O O O O O Hf O O O Hf O O O In Be O In O O O O O In In O Be Be Be", "tags": "101011110001111000100001101100000001100111100011101010011100011000010001112212221112122122111221222121121112122221211122121121211122221121211122111111111111111111", "positions_angstrom": [[2.296, 2.859, 13.578], [3.743, 7.962, 6.179], [8.049, 8.79, 15.242], [6.683, 7.696, 8.074], [1.095, 5.859, 13.499], [1.294, 7.922, 9.44], [5.948, 9.857, 12.178], [2.719, 5.616, 9.231], [7.82, 4.75, 7.232], [2.595, 2.684, 7.509], [5.491, 1.182, 6.346], [1.362, 9.483, 12.095], [4.204, 6.591, 11.954], [4.635, 10.361, 12.936], [5.761, 9.873, 10.558], [7.615, 5.301, 8.751], [2.109, 6.927, 8.489], [10.08, 1.79, 8.345], [6.418, 6.912, 10.457], [6.416, 6.373, 8.959], [4.412, 10.348, 8.308], [3.906, 3.559, 7.828], [4.159, 0.345, 6.771], [7.259, 0.179, 12.576], [6.215, 8.25, 12.736], [9.396, 4.462, 7.069], [8.503, 4.639, 11.367], [4.448, 1.544, 10.619], [6.806, 7.455, 6.462], [1.114, 6.364, 7.357], [6.284, 1.548, 8.842], [2.072, 2.208, 8.945], [2.573, 7.153, 5.327], [4.028, 4.717, 8.949], [5.128, 5.672, 8.296], [0.132, 3.589, 10.224], [10.167, 7.618, 9.457], [6.64, 1.864, 7.277], [7.368, 5.939, 6.207], [9.939, 6.093, 9.686], [0.939, 0.547, 12.145], [10.059, 5.519, 13.909], [0.304, 8.251, 12.108], [9.496, 8.738, 6.534], [3.752, 9.564, 5.879], [1.523, 3.654, 6.835], [4.795, 2.933, 11.357], [0.542, 2.218, 9.577], [4.559, 4.153, 10.344], [0.493, 5.216, 5.139], [1.129, 6.839, 12.239], [6.892, 3.44, 6.999], [2.048, 4.54, 13.372], [9.544, 8.254, 8.096], [1.056, 6.641, 5.765], [9.773, 8.395, 10.877], [10.471, 0.577, 13.49], [0.404, 1.023, 10.722], [3.296, 7.754, 7.744], [2.926, 1.389, 6.618], [8.011, 1.134, 6.879], [2.097, 1.578, 12.607], [7.374, 4.258, 12.355], [10.473, 7.84, 5.582], [5.292, 7.533, 5.847], [9.605, 1.288, 6.851], [10.063, 10.273, 6.469], [5.213, 0.548, 9.557], [0.107, 3.94, 6.131], [7.954, 8.522, 5.992], [10.096, 2.412, 5.743], [5.766, 6.878, 11.89], [8.296, 3.491, 16.734], [3.996, 0.925, 16.821], [1.7, 4.131, 20.719], [8.419, 0.63, 22.101], [4.568, 2.98, 16.189], [4.418, 7.636, 20.526], [3.173, 0.632, 22.11], [5.834, 2.382, 21.0], [5.508, 9.439, 18.817], [1.39, 9.26, 16.94], [1.463, 5.988, 17.009], [9.67, 4.134, 20.515], [5.409, 1.755, 18.729], [9.669, 0.633, 20.519], [4.469, 2.386, 22.477], [3.091, 6.187, 18.833], [4.418, 0.636, 20.523], [0.586, 5.882, 21.001], [0.54, 5.614, 18.804], [3.227, 2.274, 14.831], [8.033, 0.768, 17.5], [9.667, 7.634, 20.516], [1.699, 7.634, 20.721], [0.459, 0.522, 16.453], [9.717, 2.385, 22.475], [7.277, 9.383, 22.525], [7.276, 5.878, 22.53], [6.104, 7.832, 15.219], [5.833, 9.382, 21.003], [10.308, 2.562, 18.754], [5.216, 4.512, 15.201], [2.026, 2.383, 22.536], [6.092, 0.344, 17.396], [9.861, 0.759, 18.22], [2.565, 4.336, 16.839], [2.027, 9.383, 22.535], [2.374, 9.293, 15.124], [3.171, 7.633, 22.112], [6.948, 0.632, 20.709], [4.419, 4.14, 20.525], [1.698, 0.633, 20.722], [1.697, 6.593, 14.831], [0.586, 2.382, 21.004], [10.144, 5.162, 16.427], [9.455, 3.75, 14.949], [5.604, 7.126, 17.118], [9.718, 9.379, 22.475], [8.422, 7.629, 22.102], [9.416, 4.444, 18.338], [7.275, 2.38, 22.524], [3.508, 0.834, 18.76], [4.157, 7.841, 18.318], [0.585, 9.382, 21.004], [9.377, 7.203, 15.141], [6.949, 4.132, 20.71], [2.866, 9.454, 18.397], [7.931, 3.789, 13.806], [4.304, 7.234, 14.63], [6.945, 7.63, 20.717], [3.171, 4.132, 22.112], [9.717, 5.88, 22.472], [8.422, 4.13, 22.1], [5.009, 4.15, 17.844], [5.509, 9.62, 15.843], [4.468, 5.883, 22.487], [7.798, 5.459, 18.59], [2.025, 5.883, 22.532], [3.258, 4.242, 18.753], [0.754, 2.774, 14.518], [0.093, 7.783, 16.636], [4.47, 9.385, 22.481], [5.831, 5.88, 21.008], [6.316, 3.107, 11.88], [7.596, 6.33, 15.437], [0.359, 9.654, 18.773], [6.628, 5.184, 16.914], [10.591, 1.33, 14.937], [8.991, 1.642, 15.18], [4.25, 5.286, 13.523], [2.457, 2.413, 18.932], [9.892, 8.313, 13.502], [6.43, 5.621, 12.76], [6.282, 1.925, 16.012], [2.771, 7.565, 16.795], [3.845, 0.14, 14.719], [8.636, 10.267, 13.908], [3.872, 3.276, 12.684], [9.651, 4.764, 10.343], [7.862, 2.018, 16.257], [2.889, 7.726, 15.115]]}, "run_times": ["melt and quench of 2 cells with the learned potential PET-MAD, 64 runs (162 atoms): 2,107 to 5,176 s each on 4 vCPUs (AMD EPYC, Intel Xeon).", "r²SCAN relaxation, 128 runs (162 atoms): 114 to 849 s each on 16 vCPUs (AMD EPYC, Intel Xeon).", "HSE06 single point, 4 runs (162 atoms): 663 to 802 s each on 16 vCPUs (Intel Xeon)."]}